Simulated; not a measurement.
{"formula": "Tl2BeSiTe4", "space_group": "I-42m", "property": "refractive index and optical absorption", "method": {"name": "r²SCAN with spin–orbit coupling, by independent particles, with the shift that would give HSE06's gap without the coupling, and without excitons, local fields or phonons", "program": "dft", "known_error": "In our tests it missed 15 measured gaps of compounds of Tl, Pb or Bi by 0.4 eV on average, mostly too low, and eight refractive indices were 4% too high."}, "notes": ["Each transition is smeared by 0.1 eV, which limits how well an onset is placed.", "The remaining notes are on the crystal's structure and ground state.", "The ground state's two gaps alone don't show whether spin–orbit coupling has inverted the bands.", "Without spin–orbit coupling, a narrow gap in r²SCAN+rVV10 of a compound of Sb, Te, Hg or Tl can be too wide as well as too narrow.", "With spin–orbit coupling a gap in r²SCAN+rVV10 is usually too narrow, unless the bands are inverted, so it needn't be nearer the real one than the gap without."], "caution": "Some of these results are doubtful; see the notes after them.", "values": {"refractive_index_at_long_wavelengths": 3.44, "electronic_permittivity": 11.8, "refractive_index_at_589_nm": 3.95, "refractive_index_at_589_nm_by_polarisation": {"across c": 3.68, "along c": 4.45}, "birefringence_at_long_wavelengths": 0.101, "birefringence_at_589_nm": 0.769, "abbe_number": null, "onset_of_direct_absorption_at_1_per_μm_eV": 0.99, "onset_above_band_gap_eV": 0.46, "onset_of_direct_absorption_at_10_per_μm_eV": 1.79, "direct_absorption_at_589_nm_per_μm": 15, "efficiency_of_an_ideal_solar_cell_0.5_μm_thick_by_direct_absorption_percent": 11.8}, "structure": {"cell": {"a": 8.444, "c": 6.559}, "sites": [["Tl", "4c", 0, 0.5, 0], ["Be", "2a", 0, 0, 0], ["Si", "2b", 0, 0, 0.5], ["Te", "8i", 0.1597, 0.1597, 0.2463]], "relaxed_in": "r²SCAN+rVV10", "starting_structure": "a calculated one, made by putting other elements into a structure from the Materials Project or the Crystallography Open Database and relaxing it with the learned potential PET-OMat"}, "ground_state": {"method": "r²SCAN+rVV10", "program": "dft", "energy_above_hull_meV_per_atom": 10, "magnetic_order": "none"}, "notes_on_the_results": {"notes": ["Every transition is moved up by 0.11 eV, which without the coupling would make the least direct gap 0.81 eV, as in HSE06. The coupling narrows r²SCAN's least direct gap by 0.20 eV, to 0.51 eV, which the shift makes 0.62 eV. It narrows r²SCAN's band gap by 0.23 eV, and the same change turns the 0.75 eV in HSE06 into 0.53 eV.", "Direct absorption that is under 1 per μm, but can still matter in a thick piece, begins at the least direct gap of 0.62 eV.", "Some polarisation reaches 1 per μm at 0.93 eV, and at 1.44 eV all of them do, a spread of 0.50 eV. By axis, it is first reached at 0.93 eV across c and 1.44 eV along c.", "Up to 8 eV, the mean ε₂, smoothed by 0.1 eV, has a peak of 16 at 3.3 eV.", "Light of 589 nm lies above the direct gap, so the index there is the real part of a complex one, which we haven't tested and which can change fast with the wavelength. The mean index rises by 0.1355 from 656 to 486 nm, for an Abbe number of 21.8, which doesn't count, since the crystal absorbs at or near those wavelengths.", "Sunlight (AM1.5G) offers 65.8 mA/cm² above the band gap of 0.53 eV, of which a film 500 nm thick on a mirror, with no reflection at its front, absorbs 49.1 by direct transitions. With only the radiative loss of a perfect absorber with that gap, a film's efficiency would be 11.8%.", "Without the coupling, by the same functional and shift, absorption would reach 1 per μm at 1.24 eV, which is 0.49 eV above its band gap of 0.75 eV; the spread between polarisations would be 0.65 eV; at 589 nm the absorption would be 12 per μm and the index 3.99; a film's efficiency would be 16.8%."]}, "run_times": {"this_property": ["r²SCAN single point, 2 runs (8 atoms): 9 s (45 k-points) and 10 s (192 k-points) on 4 vCPUs (AMD EPYC).", "r²SCAN single point with band energies, 3 runs (8 atoms, 96 k-points): from 10 s (bands at 8 k-points) to 17 s (bands at 17 k-points) on 4 vCPUs, summing to 42 s.", "HSE06 single point with band energies (8 atoms, 4×4×4 k-mesh, bands at 3 k-points): 42 s on 16 vCPUs (Intel Xeon).", "r²SCAN+SOC single point with band energies (8 atoms, 4×4×4 k-mesh, with a search for the band edges over many further k-points): 12 s on 16 vCPUs (Intel Xeon).", "r²SCAN+SOC ground state and band symmetries (8 atoms, 4×4×4 k-mesh): 24 s on 16 vCPUs (AMD EPYC).", "r²SCAN+SOC single point with independent-particle optics (8 atoms, 5×5×5 k-mesh, 20×20×20 k-mesh for the optics, 180 bands): 17 min on 16 vCPUs (Intel Xeon).", "r²SCAN single point with independent-particle optics (8 atoms, 5×5×5 k-mesh, 20×20×20 k-mesh for the optics, 90 bands): 88 s on 16 vCPUs (Intel Xeon).", "r²SCAN single point with independent-particle optics (8 atoms, 192 k-points, 48-point k-mesh for the optics, 90 bands, k·p interpolation between the k-points): 41 s on 4 vCPUs (Intel Xeon).", "Together these used 5.4 vCPU-hours."]}}